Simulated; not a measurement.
{"formula": "La3N2", "space_group": "P-3m1", "property": "band gap", "method": {"name": "HSE06, without phonons or spin–orbit coupling", "program": "dft", "known_error": "In our tests HSE06 left no gap in two magnets that are measured to have one of about 1 eV or more."}, "notes": ["The calculation keeps the crystal's symmetry, so it could miss a gap that needs orbitals or charges to order, or atoms to pair."], "caution": "Some of these results are doubtful; see the notes after them.", "values": {"band_gap_eV": 0.0}, "structure": {"cell": {"a": 3.715, "c": 9.617}, "sites": [["La", "1a", 0, 0, 0], ["La", "2d", "1/3", "2/3", 0.3018], ["N", "2d", "1/3", "2/3", 0.8284]], "relaxed_in": "r²SCAN+rVV10", "starting_structure": "a calculated one from the Open Quantum Materials Database"}, "ground_state": {"method": "r²SCAN+rVV10", "program": "dft", "energy_above_hull_meV_per_atom": 3, "band_gap_eV": 0.0, "magnetic_order": "ferromagnetic", "kind_of_order_is_decided_in_this_method": false}, "notes_on_the_results": {"notes": ["Neither spin has a gap at the Fermi level in HSE06.", "HSE06's run for the gap ends with other moments than the ground state's: the net moment per formula unit goes from 0.72 to 1.11 μB.", "The remaining notes are on the crystal's structure and ground state.", "The magnetic order is undecided, since a rougher run with opposed spins, which are slight within the atomic spheres, ended near or below parallel spins and wasn't followed up. DFT often gives a metal weak moments that the real one lacks, so this one's may not be real."]}, "run_times": {"this_property": ["HSE06 single point with band energies (5 atoms, 144 k-points, bands at 9 k-points, spin-polarised): 44 s on 16 vCPUs (AMD EPYC)."]}}